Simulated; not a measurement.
{"formula": "AgPtCl6", "space_group": "C2/c", "property": "one free layer's structure and bands, and the energy to peel it off the crystal", "method": {"name": "r²SCAN+rVV10, with HSE06 for the gap that is marked so", "program": "dft", "known_error": "Layers with moments or a Hubbard U are all but untested against measurement, and in our tests of r²SCAN+rVV10 on others its exfoliation energies lay within the wide scatter of measurements for three crystals and 35% under the one measurement for a fourth, the gaps of 11 monolayers were on average a fifth narrower than tunnelling spectra give on a substrate (which itself narrows them), and the ionisation energies of three dichalcogenides were within 0.15 eV of the usual values on a substrate, so that with the narrow gaps their affinities came out 0.4 to 0.6 eV too large, while wide-gap BN's ionisation energy was 1.5 eV too small. Those tests were all without HSE06."}, "notes": ["The gap is called direct or indirect in the zone of the layer's magnetic cell.", "X lies along the layer's a, and Y along its b.", "The layer's other figures leave out spin–orbit coupling.", "The free layer keeps the order of spins that it has within the crystal, and no other was tried.", "Without a Hubbard U, r²SCAN can turn an insulating oxide or halide with moments into a metal, so the real layer may have a much wider gap.", "The shortest contact between the crystal's layers is Cl–Cl.", "The layer was relaxed with about 14 Å of vacuum between its images, keeping its symmetry, and wasn't tested for distortions or unstable vibrations. Its cell is converged to about 0.3% by its stress, with any steps made between relaxations in fixed cells.", "The space group and the ground state are the bulk crystal's, as are the sizes of the errors in the later notes, though their warnings about the method hold for the layer too.", "The remaining notes are on the crystal's structure and ground state.", "Without a U, r²SCAN+rVV10 can turn an insulating oxide or halide with moments into a metal.", "r²SCAN+rVV10 can give a metal moments that are too large, or that the real one lacks, and can choose the wrong order."], "caution": "Some of these results are doubtful; see the notes after them.", "structure": {"free_layer": {"layer_group_in_its_standard_setting": "c211", "cell": {"a": 6.216, "b": 11.056, "gamma": 90.0}, "columns": ["element", "x", "y", "height_Å", "moment_within_its_sphere_μB"], "atoms": [["Ag", 0.0, 0.0165, 0.0, 0.38], ["Ag", 0.5, 0.5165, 0.0, -0.38], ["Pt", 0.0, 0.6778, 0.0, 0.02], ["Pt", 0.5, 0.1778, 0.0, -0.02], ["Cl", 0.21, 0.1768, -1.479, 0.05], ["Cl", 0.71, 0.6768, -1.479, -0.05], ["Cl", 0.1615, 0.8234, -1.305, 0.04], ["Cl", 0.6615, 0.3234, -1.305, -0.04], ["Cl", 0.1665, 0.527, -1.295, -0.14], ["Cl", 0.6665, 0.027, -1.295, 0.14], ["Cl", 0.3335, 0.027, 1.295, 0.14], ["Cl", 0.8335, 0.527, 1.295, -0.14], ["Cl", 0.3385, 0.3234, 1.305, -0.04], ["Cl", 0.8385, 0.8234, 1.305, 0.04], ["Cl", 0.29, 0.6768, 1.479, -0.05], ["Cl", 0.79, 0.1768, 1.479, 0.05]], "relaxed_in": "r²SCAN+rVV10"}, "bulk_crystal": {"cell": {"a": 6.218, "b": 11.08, "c": 11.133, "beta": 92.28}, "sites": [["Ag", "4e", 0, 0.001, 0.25], ["Pt", "4e", 0, 0.6638, 0.25], ["Cl", "8f", 0.1531, 0.1901, 0.6327], ["Cl", "8f", 0.1565, 0.4863, 0.6323], ["Cl", "8f", 0.197, 0.163, 0.1197]], "relaxed_in": "r²SCAN+rVV10", "starting_structure": "a guess, made by putting other elements into another crystal's structure, and relaxing or resizing it with learned potentials"}}, "values": {"exfoliation_energy_meV_per_Å2": 13.6, "exfoliation_energy_meV_per_atom": 58, "layer_band_gap_eV": 0.41, "layer_gap_is_direct": true, "layer_valence_top_at": "X", "layer_conduction_bottom_at": "X", "layer_band_gap_hse06_eV": 1.29, "layer_band_gap_with_spin_orbit_eV": 0.4, "layer_ionisation_energy_eV": 7.31, "layer_electron_affinity_eV": 6.9, "layer_magnetic_order": "antiferromagnetic", "layer_thickness_between_outermost_nuclei_Å": 2.96, "layer_strain_when_freed_percent": {"least": -0.2, "greatest": 0.0}, "layer_spacing_in_the_crystal_Å": 5.56, "shortest_contact_between_layers_Å": 3.37}, "ground_state": {"method": "r²SCAN+rVV10", "program": "dft", "energy_above_hull_meV_per_atom": 0, "magnetic_order": "antiferromagnetic"}, "notes_on_the_results": {"notes": ["Where the edges lie is less sure than the gap, since other valleys may come close.", "In HSE06, by the DFT code, at the same positions and without spin–orbit coupling, the layer's gap is 1.29 eV. The crystal's gap in HSE06 is 0.81 eV.", "In the DFT code's r²SCAN+rVV10, the layer's gap is 0.40 eV with spin–orbit coupling and 0.41 eV without. The gaps alone don't show whether it has inverted the bands. The run with the coupling was started with the spins along the layer's normal.", "The cell given is the layer's magnetic one, with 2 times the area of its chemical cell.", "The remaining notes are on the crystal's structure and ground state.", "The crystal's relaxation began in space group P-31c with 16 atoms in the primitive cell, and didn't keep that symmetry.", "Against the structure on which the magnetic orders were first compared, the lowest one's relaxation strains the crystal by up to 2.8% and shifts atoms by up to 0.11 Å.", "The ground state's Fermi level lies about 0.2 eV below a gap of about 1.4 eV, with 4 holes between them for every 32 atoms."]}, "run_times": {"this_property": ["r²SCAN+rVV10 single point, 12 runs (spin-polarised): from 21 s (16 atoms, 15 k-points, cell with vacuum) to 11 min (32 atoms, 270 k-points) on 16 vCPUs (Intel Xeon), summing to 53 min.", "r²SCAN+rVV10 relaxation in a fixed cell, 4 runs (16 atoms, 45 k-points, spin-polarised, cell with vacuum): from 43 s (5 steps) to 90 s (4 steps) on 16 vCPUs (Intel Xeon), summing to 4.4 min.", "r²SCAN+rVV10 single point with band energies, 5 runs (16 atoms, spin-polarised, cell with vacuum): from 19 s (12 k-points, bands at 11 k-points) to 92 s (15 k-points, bands at 46 k-points) on 16 vCPUs, summing to 5.3 min.", "HSE06 single point with band energies, 4 runs (spin-polarised): from 32 s (16 atoms, 4 k-points, bands at 1 k-point, cell with vacuum) to 2.0 min (32 atoms, 12 k-points, bands at 2 k-points) on 32 vCPUs (Intel Xeon), summing to 6.1 min.", "PBEsol+U single point, 2 runs (32 atoms, 4 k-points, spin-polarised): 21 to 28 s each on 4 vCPUs (Intel Xeon).", "PBEsol+U search for the lowest filling of the orbitals (32 atoms, 4 k-points, spin-polarised, light settings): 42 s on 4 vCPUs (Intel Xeon).", "r²SCAN+rVV10+SOC single point with band energies, 2 runs (16 atoms, 12 k-points, cell with vacuum): 53 s (with a search for the band edges over many further k-points) and 89 s (bands at 11 k-points) on 16 vCPUs (Intel Xeon).", "Together these used 21 vCPU-hours."]}}